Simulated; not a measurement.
{"formula": "K3Na2SnP3", "space_group": "Cmce", "property": "point defect", "of": {"defect": "Al on Sn's site"}, "method": {"name": "r²SCAN+rVV10 supercell at one k-point, searched from several starting structures in PBEsol, corrected for its size, and set against HSE06's band edges", "program": "VASP 6.6.1, with our DFT code for the band edges and the permittivity, and pydefect 0.10.1 for the correction", "known_error": "Twenty-four acceptors' levels were 0.26 eV from measured ones on average, and mostly too deep, and localised holes were up to 0.8 eV too deep; formation energies were 0.5 eV off for Schottky and Frenkel pairs, nearly all in halides, and a like calculation of neutral oxygen vacancies was 0.8 eV off."}, "notes": ["Charges from +3 to −1 were calculated, in a supercell of 72 atoms whose images lie 10.5 Å apart. There, at one mean-value k-point, away from Γ, VASP relaxed 17 defect structures with PBEsol, and then, with r²SCAN+rVV10, the best at each charge that the defect held. A relaxation stops, often at its first step in the second functional, once it is predicted to gain under 4 meV more in the first or 8 meV in the second, and that gain is counted. One that runs out of steps may have up to 50 meV left. The size correction (after Kumagai and Oba) uses a static permittivity of 8.6 to 13.2 by axis.", "This Al has no valence electron left to give once the defect's charge is −1, so at +1 the further holes are on the host's atoms. Only the nearest neighbours are listed, so longer bonds may be left out.", "The remaining notes are on the crystal's structure and ground state.", "The gap in r²SCAN+rVV10 is typically 20 to 30% too narrow, by our tests."], "caution": "Some of these results are doubtful; see the notes after them.", "structure": {"cell": {"a": 19.827, "b": 6.617, "c": 14.904}, "sites": [["K", "8f", 0, 0.2359, 0.1802], ["K", "16g", 0.1673, 0.228, 0.8239], ["Na", "8d", 0.0808, 0, 0], ["Na", "8d", 0.2446, 0, 0], ["Sn", "8d", 0.4114, 0, 0], ["P", "8f", 0, 0.2043, 0.407], ["P", "16g", 0.1583, 0.2205, 0.604]], "relaxed_in": "r²SCAN+rVV10", "starting_structure": "a calculated one from the Materials Project"}, "values": {"host_band_gap_eV": 1.82, "stable_charges": [1, 0, -1], "further_charges_may_be_stable": true, "transition_levels": [{"charges": "+1/0", "above_valence_band_eV": null, "below_conduction_band_eV": null}, {"charges": "0/-1", "above_valence_band_eV": 0.82, "below_conduction_band_eV": 1.0, "kind": "hole localised at the defect"}], "formation_energy_with_fermi_level_at_valence_band_top_eV": {"+1": 0.47, "0": 0.59, "-1": 1.41}, "formation_energy_with_fermi_level_in_mid_gap_eV": 0.5, "growth_for_these_energies": {"favours_the_defect": "most", "chemical_potentials_from_elements_at_0_K_eV": {"Al": -1.59, "Sn": -0.78}, "in_equilibrium_with": ["solid K₅P₄ (structure by analogy)", "solid Na₃P from the Materials Project", "solid K₂NaP (structure by analogy)", "solid K₂NaAlP₂ from the Materials Project"]}, "unpaired_electrons": {"+1": 0, "0": 1, "-1": 0}, "capture_of_a_carrier": {"charge_before": 0, "captures": "electron", "zero_phonon_line_eV": 1.0, "relaxation_energy_eV": 0.34, "mean_phonon_energy_meV": 27, "huang_rhys_factor": 12.8, "classical_barrier_to_nonradiative_capture_eV": 0.32, "emission_peak_if_radiative_eV": 0.66, "emission_width_at_300_K_eV": 0.33}}, "ground_state": {"method": "r²SCAN+rVV10", "program": "our DFT code", "energy_above_hull_meV_per_atom": 0, "magnetic_order": "none"}, "notes_on_the_results": {"notes": ["Aligned by the mean electrostatic potential, HSE06's valence-band top lies 0.27 eV below r²SCAN+rVV10's, and its conduction-band bottom 0.10 eV above r²SCAN+rVV10's, whose gap is 1.45 eV with the supercell's settings. These values leave out spin–orbit coupling, which hardly changes the ground state's gap. Unless it is said below, a deep level stays put while those edges move, so its depth changes by that edge's shift.", "The level (+1/0) isn't settled, since if the localised hole comes out too deep, it comes out too near the valence band. The crossing (+1/−1) doesn't depend on that, and lies 0.47 eV above the valence-band top. At the level (0/−1) the hole is localised on a pair of P that were 4.07 Å apart. Its energy is taken from the orbital that it empties, in the distorted cell with that orbital filled, since r²SCAN would spread it out, and moves with the valence-band top from r²SCAN to HSE06.", "At a charge of −1, it has 4 P at 2.44 to 2.52 Å, where Sn had 4 P at 2.54 to 2.61 Å. At a charge of +1, it has 4 P at 2.34 Å, where Sn had 4 P at 2.54 to 2.61 Å, and lies 0.6 Å off the site, and 2 P atoms have moved 0.9 Å towards the defect's site, and two P have formed a bond of 2.43 Å. At a charge of +2, with one unpaired electron and 73% of the atoms' spin on two P, it has 4 P at 2.32 to 2.35 Å, where Sn had 4 P at 2.54 to 2.61 Å, and lies 0.7 Å off the site, and 2 P atoms have moved 1.0 Å towards the defect's site, and two P have formed a bond of 2.24 Å. At a charge of 0 the defect has the localised hole. It is shared by two P, which close from 4.07 to 3.85 Å and hold 42% and 26% of its orbital.", "At a charge of 0 the defect can capture an electron from the conduction-band bottom, which frees 1.00 eV. The atoms then move, by 2.1 amu^½ Å in mass-weighted distance, and give 0.34 eV to phonons, so the emission peaks at 0.66 eV. Of that relaxation, 0.13 eV is the correction for the cell's size, mostly for the ions' polarisation beyond it. The motion and its forces are only those within the cell. By the forces that set off that motion, the phonons' mean energy is 27 meV, and so the Huang–Rhys factor is 13. That makes the band 0.23 eV wide at half its height in the cold, and 0.33 eV at 300 K. The two states' parabolas cross 0.32 eV up, which is the classical barrier to capture without light. Any error in HSE06's gap passes into these energies. Stiff modes rule the phonons' mean energy, so the Huang–Rhys factor is a lower bound. In our tests in GaN, this method's emission peaks were 0.15 to 0.9 eV too low.", "At a charge of +2 the last hole lies on the host, is repelled by the defect, and is bound by less than the valence-band top moves from r²SCAN to HSE06, so that charge isn't counted. Whether a charge more positive than +1 is stable isn't known, since that turns on an energy that this method can't give.", "These numbers aren't settled, and are only for information. With the Fermi level at the valence-band top, the formation energy came out at 0.45 eV at a charge of +2. Counted from the valence-band top, the runs put the level (+2/+1) at 0.02 eV and the level (+1/0) at 0.12 eV.", "With the Fermi level less than 0.41 eV below the conduction-band bottom its energy is below zero, so it would form until it had pushed the Fermi level back."]}, "run_times": {"this_property": ["Our DFT code, r²SCAN single point (36 atoms, 12 k-points): 25 s on 4 vCPUs (AMD EPYC).", "Our DFT code, r²SCAN single point (36 atoms, 48 k-points): 17 s on 16 vCPUs (AMD EPYC).", "Our DFT code, r²SCAN single point with band energies, 3 runs (36 atoms): from 10 s (24 k-points, bands at 4 k-points) to 27 s (12 k-points, bands at 59 k-points) on 16 vCPUs (AMD EPYC), summing to 57 s.", "Our DFT code, HSE06 single point with band energies (36 atoms, 6 k-points, bands at 2 k-points): 2.8 min on 32 vCPUs (Intel Xeon).", "Our DFT code, r²SCAN DFPT Γ-point phonons, permittivity and Born charges with their ground state (36 atoms, 16 k-points, further k-points of its own for the field's response): 3.0 min on 16 vCPUs (AMD EPYC).", "pydefect, finite-size charge corrections, 25 runs: 2 to 3 s each on 4 vCPUs, summing to 55 s.", "Its runs, timed or not, include those on the perfect crystal, and any on an element, but not those behind its hull of competing phases."]}}